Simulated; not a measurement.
{"formula": "Li3In3RhO8", "space_group": "R-3m", "property": "band gap", "method": {"name": "HSE06, without phonons or spin–orbit coupling", "program": "dft", "known_error": "In our one test on a magnet of a 4d or 5d metal HSE06's gap was about 2 eV wider than the measured one, and in 44 magnetic insulators of 3d metals it missed by 0.7 eV on average."}, "notes": ["The least direct gap is taken within one spin.", "HSE06 with spin–orbit coupling isn't set up here for magnets.", "Spin–orbit coupling, which is left out, may change this gap.", "An atomic sphere holds only a third to three quarters of a 4d or 5d ion's spin.", "Coordinates of k are in the reciprocal axes of the conventional cell.", "The remaining notes are on the crystal's structure and ground state.", "r²SCAN can choose the wrong magnetic order, or give one to a crystal that really has none."], "caution": "Some of these results are doubtful; see the notes after them.", "values": {"band_gap_eV": 1.62, "gap_type": "indirect", "valence_top_at": "Γ", "conduction_bottom_at": "zone-boundary point k = (0, 0, 1.5)", "least_direct_gap_eV": 1.72, "least_direct_gap_at": "Γ", "band_gap_with_spin_orbit_eV": null, "sizes_of_the_largest_moments_within_atomic_spheres_μB": {"Rh": 0.64}}, "structure": {"cell": {"a": 6.332, "c": 14.633}, "sites": [["Li", "9d", 0.5, 0, 0.5], ["In", "9e", 0.5, 0, 0], ["Rh", "3a", 0, 0, 0], ["O", "6c", 0, 0, 0.2541], ["O", "18h", 0.1533, 0.8467, 0.0753]], "relaxed_in": "r²SCAN", "starting_structure": "a calculated one from the Alexandria database"}, "ground_state": {"method": "r²SCAN", "program": "dft", "energy_above_hull_meV_per_atom": 63, "band_gap_eV": 0.24, "magnetic_order": "ferromagnetic"}, "notes_on_the_results": {"notes": ["Both edges belong to the minority spin.", "HSE06 can hold up moments and open a false gap in a compound of a 4d or 5d metal that is really a metal, as many ruthenates and molybdates are.", "The remaining notes are on the crystal's structure and ground state.", "The ground state leaves out spin–orbit coupling, which is strong on Rh, and can change or remove the moments, and with them the order and any gap."]}, "run_times": {"this_property": ["HSE06 single point with band energies, 2 runs (15 atoms, 50 k-points, spin-polarised): 42 s (bands at 3 k-points) and 50 s (bands at 2 k-points) on 16 vCPUs (Intel Xeon)."]}}